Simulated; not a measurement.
{"formula": "BaSrAuN", "space_group": "Cmcm", "property": "Seebeck coefficient against doping and temperature", "of": {"carriers": "electrons"}, "method": {"name": "Boltzmann equation at a constant relaxation time, on HSE06's bands with spin–orbit coupling, as our own script fitted them to its levels and r²SCAN's", "program": "The DFT code and BoltzTraP2 26.3.1", "known_error": "In our tests on 16 doped crystals with gaps under 1 eV in r²SCAN, it missed 66 measured coefficients by 20 μV/K in the median, and nine in ten by under 70."}, "notes": ["BoltzTraP2 interpolated the bands from 313 k-points that symmetry leaves distinct, and misses further points near the edges by about 4 meV.", "The undoped values hang on the gap, and the coefficient above all on the assumption that electrons and holes have the same relaxation time.", "Each mass is that of one parabolic band with as many electrons and the same conductivity or Seebeck coefficient. Those are of the electrons alone, and count the undoped crystal's own among them.", "The values without an axis are for grains of all orientations side by side.", "While one sign of carrier conducts, the coefficient depends on how the relaxation time changes with energy, and not on its length. The second set of values has scattering in proportion to the density of states, which in doped crystals missed measurements by more, nearly always falling short, and sometimes had the wrong sign.", "The highest power factor is sought among the dopings of 10¹⁷ to 10²¹ per cm³ that give the coefficient the carriers' own sign, and leave the Fermi level within 0.5 eV of the gap.", "Doping only moves the Fermi level in the static crystal's bands, which is crude at 10²¹ per cm³. Phonon drag and polarons are left out, and whether the crystal can be so doped or so heated isn't calculated.", "The remaining notes are on the crystal's structure and ground state.", "The ground state's two gaps alone don't show whether spin–orbit coupling has inverted the bands."], "caution": "Some of these results are doubtful; see the notes after them.", "structure": {"cell": {"a": 3.85, "b": 19.541, "c": 5.303}, "sites": [["Ba", "4c", 0, 0.1005, 0.25], ["Sr", "4c", 0, 0.2846, 0.25], ["Au", "4c", 0, 0.457, 0.25], ["N", "4c", 0, 0.6966, 0.25]], "relaxed_in": "r²SCAN+rVV10", "starting_structure": "a calculated one, made by putting other elements into a structure from the Materials Project or the Crystallography Open Database and relaxing it with the learned potential PET-OMat"}, "values": {"net_doping_per_cm3": [1e+18, 1e+19, 1e+20, 1e+21], "seebeck_coefficient_microvolt_per_K": {"300 K": [-75, -247, -107, null], "600 K": [54, -35, -160, -42], "900 K": [31, 6, -138, -62]}, "seebeck_coefficient_with_scattering_by_density_of_states_microvolt_per_K": {"300 K": [-16, -174, -70, null], "600 K": [55, -9, -134, -5], "900 K": [18, -1, -118, -13]}, "seebeck_coefficient_by_axis_microvolt_per_K": {"a": {"300 K": [-27, -266, -123, null], "600 K": [53, -39, -171, -31], "900 K": [14, -11, -148, -47]}, "b": {"300 K": [-121, -198, -21, null], "600 K": [53, -7, -54, -106], "900 K": [72, 59, -28, -123]}, "c": {"300 K": [-162, -277, -128, null], "600 K": [59, -48, -180, -54], "900 K": [56, 26, -150, -80]}}, "conductivity_over_relaxation_time_1e18_per_ohm_m_s": {"300 K": [0.17, 0.63, 5.2, null], "600 K": [1.6, 1.6, 5.1, 46], "900 K": [4.0, 4.0, 5.9, 45]}, "conductivity_over_relaxation_time_by_axis_1e18_per_ohm_m_s": {"a": {"300 K": [0.28, 0.97, 9.5, null], "600 K": [3.0, 2.9, 9.8, 88], "900 K": [7.6, 7.6, 12, 85]}, "b": {"300 K": [0.14, 0.58, 2.6, null], "600 K": [0.8, 0.8, 1.7, 6.2], "900 K": [1.5, 1.4, 1.6, 6.5]}, "c": {"300 K": [0.075, 0.34, 3.4, null], "600 K": [0.98, 1.0, 3.6, 44], "900 K": [3.1, 3.0, 4.5, 44]}}, "undoped_seebeck_coefficient_microvolt_per_K": {"300 K": 89, "600 K": 64, "900 K": 34}, "undoped_seebeck_coefficient_with_scattering_by_density_of_states_microvolt_per_K": {"300 K": 108, "600 K": 62, "900 K": 20}, "undoped_seebeck_coefficient_by_axis_microvolt_per_K": {"a": {"300 K": 138, "600 K": 63, "900 K": 16}, "b": {"300 K": 17, "600 K": 60, "900 K": 74}, "c": {"300 K": 12, "600 K": 71, "900 K": 59}}, "undoped_conductivity_over_relaxation_time_1e18_per_ohm_m_s": {"300 K": 0.16, "600 K": 1.6, "900 K": 4.1}, "undoped_conductivity_over_relaxation_time_by_axis_1e18_per_ohm_m_s": {"a": {"300 K": 0.3, "600 K": 3.0, "900 K": 7.6}, "b": {"300 K": 0.13, "600 K": 0.8, "900 K": 1.5}, "c": {"300 K": 0.068, "600 K": 0.99, "900 K": 3.1}}, "undoped_carriers_of_each_sign_per_cm3": {"300 K": 9.9e+17, "600 K": 1.2e+19, "900 K": 3.5e+19}, "fermi_level_above_the_conduction_band_bottom_eV": {"300 K": [-0.06, 0.0, 0.09, null], "600 K": [-0.07, -0.05, 0.07, 0.49], "900 K": [-0.07, -0.06, 0.04, 0.48]}, "conductivity_mass_in_electron_masses": {"300 K": [0.45, 0.46, 0.54, null], "600 K": [0.53, 0.54, 0.57, 0.61], "900 K": [0.57, 0.57, 0.59, 0.62]}, "seebeck_mass_in_electron_masses": {"300 K": [0.72, 0.74, 0.84, null], "600 K": [0.79, 0.79, 0.8, 0.71], "900 K": [0.76, 0.76, 0.75, 0.7]}, "highest_power_factor_over_relaxation_time_1e10_W_per_m_K2_s": {"300 K": 6.0, "600 K": 14, "900 K": 20}, "doping_at_that_power_factor_per_cm3": {"300 K": 7e+19, "600 K": 2e+20, "900 K": 3e+20}, "seebeck_coefficient_at_that_power_factor_microvolt_per_K": {"300 K": -125, "600 K": -134, "900 K": -120}, "gap_of_these_bands_eV": 0.13}, "ground_state": {"method": "r²SCAN+rVV10", "program": "dft", "energy_above_hull_meV_per_atom": 0, "magnetic_order": "none"}, "notes_on_the_results": {"notes": ["The bands are r²SCAN's, corrected by a fit to HSE06's own levels at 66 k-points. Near the edges the fit misses a point that is left out of it by about 25 meV, on average.", "The bands have a gap of 0.13 eV, against a gap of 0.18 eV in r²SCAN with spin–orbit coupling. A narrow gap or an overlap can change much with the method, and these results with it.", "Within 0.3 eV of their bottom, the conduction bands have minima at a point near k = (0.47, 0.99, 0) (2 valleys). Here k is in the reciprocal axes of the conventional cell. Near the valence band's top the fit misses one of HSE06's own levels by 182 meV. Valleys with a barrier of under 15 meV between them count as one.", "The undoped crystal's own electrons and holes change the coefficient by 10 μV/K or more up to 10¹⁹ per cm³ at 300 K, up to 10²⁰ at 600 K and up to 10²⁰ at 900 K, and the second set's often at heavier doping and lower temperature too. Those values, of which some even have their sign reversed, hang on the gap, and on giving electrons and holes the same relaxation time.", "A null Seebeck coefficient at one doping is where the Fermi level would lie over 0.5 eV beyond the gap, which wasn't calculated.", "The remaining notes are on the crystal's structure and ground state.", "In r²SCAN+rVV10, a gap as narrow as this crystal's is often half the real one, or less."]}, "run_times": {"this_property": ["r²SCAN single point, 2 runs (8 atoms): 8 s (48 k-points) and 15 s (200 k-points) on 4 vCPUs (AMD EPYC).", "r²SCAN single point with band energies, 4 runs (8 atoms, 120 k-points): from 12 s (bands at 27 k-points) to 23 s (bands at 124 k-points) on 4 vCPUs (AMD EPYC), summing to 63 s.", "r²SCAN+SOC single point with band energies, 6 runs (8 atoms, 144 k-points): from 12 s (bands at 12 k-points) to 31 s (bands at 91 k-points) on 16 vCPUs, summing to 2.2 min.", "Gaussian-process model of a hybrid's correction to the bands, 5 runs: 2 s each on 4 vCPUs (AMD EPYC), summing to 10 s.", "HSE06+SOC single point with band energies, 4 runs (8 atoms, 36 k-points, light settings): from 63 s to 78 s (both of those: bands at 12 k-points) on 16 vCPUs (AMD EPYC), summing to 4.8 min.", "BoltzTraP2, band interpolation and Boltzmann transport (8 atoms, 8 bands, 313 irreducible k-points): 15 s on 4 vCPUs (AMD EPYC).", "BoltzTraP2, band interpolation and search for valleys (8 atoms, 8 bands, 313 irreducible k-points): 10 s on 4 vCPUs (AMD EPYC).", "Together these used 2.0 vCPU-hours."]}}